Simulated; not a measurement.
{"formula": "CsH2PO2", "space_group": "Pnma", "property": "effective masses", "method": {"name": "r²SCAN without spin–orbit coupling or phonons, as the bare bands' conductivity masses, averaged over each edge's carriers at 300 K", "program": "The DFT code and BoltzTraP2 26.3.1", "known_error": "We have no test on bands as narrow as its holes', whose masses depend strongly on the functional, and whose real carriers often hop as small polarons, while in our tests the electrons' masses of 12 semiconductors were 8% off HSE06's."}, "notes": ["A carrier's mass is the harmonic mean over directions.", "The distance to the next band is the least at one k-point, among the states within 0.1 eV of the edge.", "Coordinates of k are in the reciprocal axes of the conventional cell.", "The remaining notes are on the crystal's structure and ground state.", "The gap in r²SCAN is typically 20 to 30% too narrow, by our tests."], "structure": {"cell": {"a": 8.386, "b": 6.719, "c": 7.878}, "sites": [["Cs", "4c", 0.1317, 0.25, 0.1393], ["H", "4c", 0.2456, 0.25, 0.551], ["H", "4c", 0.4833, 0.25, 0.9424], ["P", "4c", 0.1167, 0.25, 0.6693], ["O", "8d", 0.1194, 0.057, 0.766]], "relaxed_in": "r²SCAN", "starting_structure": "a measured one from the Crystallography Open Database"}, "values": {"electron_mass_mₑ": 1.4, "electron_masses_by_direction_mₑ": {"along a": 0.71, "along b": 2.1, "along c": 3.3}, "electron_density_of_states_mass_mₑ": 2.7, "effective_density_of_conduction_states_at_300_K_per_cm3": 1.1e+20, "conduction_bottom_at": "zone-boundary point k = (0, 0, 0.5)", "distance_to_the_next_conduction_band_eV": 0.0, "hole_mass_mₑ": 6.9, "hole_masses_by_direction_mₑ": {"along a": 3.4, "along b": 11, "along c": 23}, "hole_density_of_states_mass_mₑ": 11, "effective_density_of_valence_states_at_300_K_per_cm3": 9.5e+20, "valence_top_at": "zone-boundary point k = (0, 0.5, 0.5)", "distance_to_the_next_valence_band_eV": 0.0}, "ground_state": {"method": "r²SCAN", "program": "dft", "energy_above_hull_meV_per_atom": 41, "magnetic_order": "none"}, "notes_on_the_results": {"notes": ["Two bands meet at the conduction bottom.", "Two bands meet at the valence top."]}, "run_times": {"this_property": ["r²SCAN single point with band energies, 5 runs (24 atoms, 24 k-points): from 8 s (bands at 30 k-points) to 27 s (bands at 320 k-points) on 16 vCPUs (AMD EPYC), summing to 97 s.", "r²SCAN single point with band energies (24 atoms, 24 k-points, bands at 2 k-points): 9 s on 4 vCPUs (AMD EPYC).", "BoltzTraP2, band interpolation and Boltzmann transport (24 atoms, 10 bands, 430 irreducible k-points): 4 s on 4 vCPUs (Intel Xeon).", "Together these used 27 vCPU-minutes."]}}